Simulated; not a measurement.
{"formula": "RbCeMnO4", "space_group": "Imma", "property": "refractive index and optical absorption", "method": {"name": "r²SCAN+U by independent particles, moved to HSE06's gap, without excitons, local fields, phonons or spin–orbit coupling", "program": "dft", "known_error": "We have no test on magnets, and in our tests on 54 other crystals with direct gaps over 1.2 eV, it missed the refractive index measured below the gap by 3% on average."}, "notes": ["The onsets share the error of HSE06's gap. In our tests on 44 magnetic insulators of 3d metals, HSE06 missed the measured gap, mostly an edge of absorption, by 0.7 eV on average, and was usually too wide.", "Coordinates of k are in the reciprocal axes of the conventional cell.", "The remaining notes are on the crystal's structure and ground state.", "In our tests on oxides, the gap in r²SCAN with a U missed measured ones by 0.5 eV on average, and was about as often too wide as too narrow.", "r²SCAN+U can choose the wrong magnetic order, or give one to a crystal that really has none."], "caution": "Some of these results are doubtful; see the notes after them.", "values": {"refractive_index_at_long_wavelengths": 2.05, "electronic_permittivity": 4.21, "refractive_index_at_589_nm": 2.15, "refractive_index_at_589_nm_by_polarisation": {"along a": 2.04, "along b": 2.11, "along c": 2.29}, "birefringence_at_long_wavelengths": 0.226, "birefringence_at_589_nm": 0.252, "abbe_number": null, "onset_of_direct_absorption_at_1_per_μm_eV": 2.63, "onset_above_band_gap_eV": 0.36, "onset_of_direct_absorption_at_10_per_μm_eV": 3.72, "direct_absorption_at_589_nm_per_μm": 0, "efficiency_of_an_ideal_solar_cell_0.5_μm_thick_by_direct_absorption_percent": 8.4}, "structure": {"cell": {"a": 6.802, "b": 7.547, "c": 8.73}, "sites": [["Rb", "4e", 0, 0.25, 0.6389], ["Ce", "4a", 0, 0, 0], ["Mn", "4c", 0.25, 0.25, 0.25], ["O", "8h", 0, 0.0671, 0.2404], ["O", "8i", 0.2033, 0.25, 0.0321]], "relaxed_in": "r²SCAN+U (U = 1 eV on Ce and 1.7 eV on Mn)", "starting_structure": "a calculated one from the Alexandria database"}, "ground_state": {"method": "r²SCAN+U", "program": "dft", "energy_above_hull_meV_per_atom": 264, "magnetic_order": "ferromagnetic", "kind_of_order_is_decided_in_this_method": false}, "notes_on_the_results": {"notes": ["Every transition is moved up by 1.32 eV, which makes the least direct gap 2.27 eV, as in HSE06. That is also its band gap.", "The transition across r²SCAN+U's least direct gap, at the zone-boundary point k = (0, 0, 1), is forbidden or nearly so: its Kane energy 2|p|²/m is under 0.01 eV. No transition at that point up to 3.0 eV higher has a mean Kane energy of 1 eV.", "Direct absorption that is under 1 per μm, but can still matter in a thick piece, begins at the least direct gap of 2.27 eV.", "Some polarisation reaches 1 per μm at 2.58 eV, and at 2.73 eV all of them do, a spread of 0.15 eV. By axis, it is first reached at 2.58 eV along a, 2.73 eV along b and 2.67 eV along c.", "Up to 9 eV, the mean ε₂, smoothed by 0.1 eV, has peaks of 2.9 at 4.1 eV, 3.8 at 5.3 eV and 3.9 at 6.1 eV.", "The mean index rises by 0.1041 from 656 to 486 nm, for an Abbe number of 11.0, which doesn't count, since the crystal absorbs at or near those wavelengths.", "Sunlight (AM1.5G) offers 9.5 mA/cm² above the band gap of 2.27 eV, of which a film 500 nm thick on a mirror, with no reflection at its front, absorbs 4.7. With only the radiative loss of a perfect absorber with that gap, a film's efficiency would be 8.4%. That is as uncertain as the absorption near the edge.", "The shift exceeds the gap that it corrects, so the strength of the absorption near the edge is uncertain. Where that absorption is strong, the index is uncertain too, even at long wavelengths. In a magnet one shift for all transitions is crude, and those within an ion's own shell, which colour many such crystals, are missing. r²SCAN+U misplaces the f levels of Ce, so the transitions from or to them are unreliable.", "The remaining notes are on the crystal's structure and ground state.", "The magnetic order is undecided, since the lowest states are too close to rank with confidence.", "The gap depends on the order: in r²SCAN+U and on the same k-points, another state, with opposed spins and no net moment, has a gap that is 0.10 eV wider."]}, "run_times": {"this_property": ["HSE06 single point with band energies (14 atoms, 3×3×3 k-mesh, bands at 5 k-points, spin-polarised): 2.4 min on 16 vCPUs (Intel Xeon).", "r²SCAN+U single point with independent-particle optics, 2 runs (14 atoms, 192 k-points, spin-polarised): 34 s (1 k-point for the optics, 53 empty bands) and 6.2 min (81 empty bands, k·p interpolation between the k-points) on 16 vCPUs (Intel Xeon).", "Together these used 2.4 vCPU-hours."]}}